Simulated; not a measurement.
{"title": "Co dissolved in PtAl₂", "series": ["Co in intermetallic compounds, on a host atom's site", "Guests in PtAl₂, on the Al site", "Guests in PtAl₂, on the Pt site"], "method": "Plane-wave PAW DFT in our DFT code, in a neutral periodic cell of the ideal crystal, of fixed size, at 0 K, with no zero-point energy or spin–orbit coupling. The learned potential PET-OMat-S 1.0 proposed starting structures, and gives none of the values. r²SCAN relaxed them with quicker settings: a 2×2×2 k-mesh, a smearing of 0.2 eV, coarser grids, larger cores for a host's late metals, and plane waves that fade out around 390 eV. r²SCAN's energies are single points at those structures, on a 6×6×6 mesh (interpolated from a coarser one) with that cutoff at 570 eV and a search for lower electronic and magnetic states, and are extrapolated from a smearing of 0.1 eV to none. PBEsol, RPBE and optB86b-vdW gave single points on the coarse mesh, with spin only where r²SCAN has moments and with those structures stretched to each one's own lattice, and take r²SCAN's correction for the mesh.", "definitions": "A solution energy is that of putting one guest atom in the crystal, and is positive where that costs energy. The guest comes from hexagonal close-packed Co, whose atoms' moments, in μB, are 1.8 in r²SCAN, 1.6 in PBEsol, 1.6 in RPBE and 1.6 in optB86b-vdW. A removed host atom goes to a reservoir at either of two limits. Each is where the host meets that pure element (face-centred cubic Pt; face-centred cubic Al) or, if that comes first, where the other element's vacancies cost nothing. Each method has its own limits, which are named as in r²SCAN. These are outer bounds, which ignore antisites, the host's other compounds and any that the guest would form. A relaxation volume is by how much the defect would swell a free crystal, from the cell's pressure. The strain energy is roughly what that swelling would take off the solution energy, and hasn't been taken off. A route's highest saddle includes the making of any vacancy, and so is its activation energy in equilibrium, along its easiest direction. Routes and sites that aren't listed aren't compared, and may be lower.", "known_errors": "These solution energies haven't been checked against measurements. In compounds, activation energies were on average 51% off the measured ones, and 9 of 10 were too high. That misses our mark for the values. In tests, a final mesh 1.6 times as dense moved 9 solution energies by 0.03 eV on average (0.9% of their size, and 0.06 eV at most). Cells of twice the size moved 15 solution energies by 0.05 eV on average (1.4% of their size, and 0.19 eV at most). VASP in our DFT code's place moved 9 solution energies by 0.01 eV on average (0.3% of their size, and 0.03 eV at most).", "doubts": ["Some of these results are doubtful; see the notes after them."], "host": {"name": "PtAl₂", "structure": "fluorite", "space_group": "Fm-3m (225)", "r²SCAN lattice constants, Å": [5.906, 5.906, 5.906], "r²SCAN bulk modulus, GPa": 141, "supercell": "96 sites, at least 11.81 Å from their images", "formation energy, eV per atom": {"r²SCAN": -0.97, "PBEsol": -0.87, "RPBE": -0.88, "optB86b-vdW": -0.88}, "r²SCAN mean Bader charges, e": {"Pt": -4.03, "Al": 2.02}, "r²SCAN chemical potentials, in eV from the pure elements'": {"Pt-rich": {"Pt": 0.0, "Al": -1.45}, "Al-rich": {"Pt": -2.9, "Al": 0.0}}}, "sites": {"on the Pt site": {"solution energy, eV": {"against pure Pt": {"r²SCAN": 2.37, "PBEsol": 1.85, "RPBE": 1.9, "optB86b-vdW": 1.81}, "Pt-rich": {"r²SCAN": 2.37, "PBEsol": 1.85, "RPBE": 1.9, "optB86b-vdW": 1.81}, "Al-rich": {"r²SCAN": -0.53, "PBEsol": -0.75, "RPBE": -0.74, "optB86b-vdW": -0.85}}, "agreement": "r²SCAN, PBEsol, RPBE and optB86b-vdW put its value against pure Pt from 1.81 to 2.37 eV, a spread of 24% of r²SCAN's value.", "in r²SCAN": {"guest's nearest atoms' distances, Å": {"Al": [2.44, 2.44, 2.44, 2.44, 2.44, 2.44, 2.44, 2.44]}, "guest's Bader charge, e": -4.04, "guest's Bader volume, Å³": 32.3, "guest's moment, μB": 0.0, "relaxation volume, Å³": -7.1, "those distances in the perfect crystal, Å": {"Al": [2.56, 2.56, 2.56, 2.56, 2.56, 2.56, 2.56, 2.56]}, "guest's distance from the site, Å": 0.0, "largest move of a host atom, Å": 0.12, "strain energy of the fixed cell, eV": 0.01, "atoms around the guest (x y z from it, Å)": "Al 1.41 -1.41 -1.41; Al -1.41 -1.41 -1.41; Al -1.41 -1.41 1.41; Al 1.41 -1.41 1.41; Al 1.41 1.41 -1.41; Al -1.41 1.41 -1.41; Al 1.41 1.41 1.41; Al -1.41 1.41 1.41"}}, "on the Al site": {"solution energy, eV": {"against pure Al": {"r²SCAN": 1.83, "PBEsol": 1.85, "RPBE": 1.66, "optB86b-vdW": 1.79}, "Pt-rich": {"r²SCAN": 0.38, "PBEsol": 0.55, "RPBE": 0.34, "optB86b-vdW": 0.47}, "Al-rich": {"r²SCAN": 1.83, "PBEsol": 1.85, "RPBE": 1.66, "optB86b-vdW": 1.79}}, "agreement": "r²SCAN, PBEsol, RPBE and optB86b-vdW put its value against pure Al from 1.66 to 1.85 eV, a spread of 10% of r²SCAN's value.", "in r²SCAN": {"guest's nearest atoms' distances, Å": {"Pt": [2.55, 2.55, 2.55, 2.55], "Al": [2.91, 2.91, 2.93, 2.93, 2.97, 2.97]}, "guest's Bader charge, e": 0.37, "guest's Bader volume, Å³": 13.6, "guest's moment, μB": 1.99, "relaxation volume, Å³": -2.2, "those distances in the perfect crystal, Å": {"Pt": [2.56, 2.56, 2.56, 2.56], "Al": [2.95, 2.95, 2.95, 2.95, 2.95, 2.95]}, "guest's distance from the site, Å": 0.01, "largest move of a host atom, Å": 0.03, "strain energy of the fixed cell, eV": 0.0, "atoms around the guest (x y z from it, Å)": "Pt 1.47 -1.49 -1.45; Pt -1.46 1.50 -1.46; Pt -1.45 -1.49 1.47; Pt 1.47 1.48 1.47; Al -2.91 0.00 0.01; Al 0.01 0.00 -2.91; Al 0.01 0.00 2.93; Al 2.93 0.00 0.01; Al 0.01 -2.97 0.01; Al 0.01 2.97 0.01"}}}, "compared": {"Pt-rich": {"lowest of these sites": {"r²SCAN": "Al site", "PBEsol": "Al site", "RPBE": "Al site", "optB86b-vdW": "Al site"}, "each route's highest saddle over the guest on its lowest site, eV": {"by Al vacancies": {"r²SCAN": 1.89, "PBEsol": 2.25, "RPBE": 1.66, "optB86b-vdW": 2.01}}}, "Al-rich": {"lowest of these sites": {"r²SCAN": "Pt site", "PBEsol": "Pt site", "RPBE": "Pt site", "optB86b-vdW": "Pt site"}, "each route's highest saddle over the guest on its lowest site, eV": {"by Al vacancies": {"r²SCAN": 5.7, "PBEsol": 6.15, "RPBE": 5.37, "optB86b-vdW": 5.98}}}}, "notes_on_the_results": {"doubts": ["The route by Al vacancies has doubts, which its own record lists."]}, "run_times": ["r²SCAN relaxation of the perfect supercell, in our DFT code (96 atoms): 54 s on 16 vCPUs (Intel Xeon).", "r²SCAN single points at the full cutoff, on the fine mesh with a search for lower electronic states, and on the coarse mesh, in our DFT code, 3 runs (96 atoms): 28 to 52 s each on one H100.", "single points in PBEsol, RPBE, optB86b-vdW, in our DFT code, 3 runs (96 atoms): 11 to 28 s each on one H100.", "relaxations of a reference crystal or molecule in each functional, in our DFT code, 8 runs (1 to 3 atoms): 6 to 39 s each on 8 vCPUs (AMD EPYC).", "a search for single sites' forms with the learned potential PET-OMat-S 1.0, which only proposes structures, 2 runs (96 atoms): 37 to 65 s each on 4 vCPUs (AMD EPYC).", "r²SCAN relaxations of one site, in our DFT code, 2 runs (96 atoms): 134 to 707 s each on 8 vCPUs (AMD EPYC 9755)."]}